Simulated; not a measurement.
{"formula": "Ni2AlP", "space_group": "P2_1/c", "property": "Bader charges", "method": {"name": "r²SCAN, with Bader's analysis of the density", "program": "our DFT code", "known_error": "In our tests on over 100 crystals, our DFT code's and VASP's mean charges of an element differed by 0.01 e in the median, and by about 0.3 e at most, in perchlorates, where our DFT code's match a calculation with all the electrons."}, "notes": ["Sites are numbered by element in the order of the structure's list, and are given only where an element's atoms differ by 0.05 e or more.", "A Bader charge is not an oxidation state: in a salt it's usually smaller, and in an alloy it also counts how the atoms share the space.", "Our own script averages the atoms' charges, and gives any maximum of the density on a bond between two like atoms of a non-metal or metalloid to those atoms.", "Electrons between the atoms, as in an electride, count as an atom's unless the density has a maximum there."], "values": {"mean_charges_e": {"Ni": -0.69, "Al": 1.8, "P": -0.42}, "charges_of_unlike_sites_e": {"Ni1": -0.32, "Ni2": -1.06}, "mean_basin_volumes_Å3": {"Ni": 13.9, "Al": 6.9, "P": 14.2}}, "structure": {"cell": {"a": 6.917, "b": 5.452, "c": 5.176, "beta": 90.87}, "sites": [["Ni", "4e", 0.0923, 0.1966, 0.4945], ["Ni", "4e", 0.3438, 0.6811, 0.0109], ["Al", "4e", 0.3802, 0.1237, 0.1852], ["P", "4e", 0.1368, 0.5657, 0.3178]], "relaxed_in": "r²SCAN", "starting_structure": "a calculated one from the Alexandria database"}, "ground_state": {"method": "r²SCAN", "program": "our DFT code", "energy_above_hull_meV_per_atom": 48, "magnetic_order": "none"}, "run_times": {"this_property": ["Our DFT code, r²SCAN single point with Bader charges (16 atoms, 480 k-points): 32 s on 16 vCPUs (AMD EPYC)."]}}